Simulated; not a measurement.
{"formula": "KHBr", "space_group": "C2/m", "property": "orbital make-up of the electronic states", "method": {"name": "r²SCAN+rVV10, with Löwdin's projections of the states", "program": "our DFT code", "known_error": "In our tests on 61 crystals, our DFT code and VASP agreed within 0.05 eV on a centre and 1 point on a share nine times in ten, but another choice of orbitals often changes a share by 10 to 60% of itself, and typically moves a centre by 0.1 eV, or by 0.3 for an early metal's d and 0.7 for a metal's p."}, "notes": ["Our DFT code projects the states on free atoms' orbitals, made orthogonal by Löwdin's method, and our own script averages over energy, so counts and shares are approximate.", "A shell's centre is the mean energy of the middle 80% of its filled states, over all its element's atoms, and its marks are the means around their 10% and 90% points. Its count includes its share of the bonds, so a formally empty shell has one too.", "Energies are from the valence-band top, and states are counted down to −12 eV, or −17 for K 3p and Br 4p. A shell may have gaps between its marks, so its centre is a mean and needn't be a level. Weight in a distant band can pull a mark far out, and the centre too.", "The shares of the highest filled and the lowest empty state are means over any states that are degenerate with them. Those within 0.3 eV can differ, since a flatter band nearby can outweigh that state.", "These states are calculated without spin–orbit coupling, which would split Br 4p.", "The remaining notes are on the crystal's structure and ground state.", "The gap in r²SCAN+rVV10 is typically 20 to 30% too narrow, by our tests."], "caution": "Some of these results are doubtful; see the notes after them.", "values": {"filled_shells": {"K 3p": {"electrons_per_atom": 6.0, "centre_eV": -11.6, "lower_mark_eV": -11.8, "upper_mark_eV": -11.4}, "H 1s": {"electrons_per_atom": 1.0, "centre_eV": -4.78, "lower_mark_eV": -4.8, "upper_mark_eV": -4.5}, "Br 4p": {"electrons_per_atom": 5.8, "centre_eV": -0.45, "lower_mark_eV": -0.8, "upper_mark_eV": -0.2}}, "shares_within_0.3_eV_of_the_valence_band_top_percent": {"Br 4p": 98, "the rest": 1}, "shares_within_0.3_eV_of_the_conduction_band_bottom_percent": {"H 1s": 8, "Br 4p": 3, "the rest": 89}, "shares_of_the_highest_filled_state_percent": {"Br 4p": 99, "the rest": 1}, "shares_of_the_lowest_empty_state_percent": {"H 1s": 10, "Br 4p": 4, "the rest": 85}}, "structure": {"cell": {"a": 8.694, "b": 6.055, "c": 6.513, "beta": 87.79}, "sites": [["K", "4i", 0.1909, 0, 0.2459], ["H", "4i", 0.4716, 0, 0.9582], ["Br", "4i", 0.1803, 0, 0.7441]], "relaxed_in": "r²SCAN+rVV10", "starting_structure": "a calculated one from the Alexandria database"}, "ground_state": {"method": "r²SCAN+rVV10", "program": "our DFT code", "energy_above_hull_meV_per_atom": 45, "magnetic_order": "none"}, "notes_on_the_results": {"notes": ["The highest energy at which K 3p holds most of the states is −11.31 eV, and the next band begins 6.50 eV above that.", "The rest of the states lies in shells that aren't named, such as most elements' outer s, or in no orbital, as between the atoms. At the conduction-band bottom it is so large that the named shells are a poor description. Most metals' empty p shells aren't projected on, so their neighbours' counts and shares take in part of that weight."]}, "run_times": {"this_property": ["Our DFT code, r²SCAN+rVV10 single point with density of states (6 atoms, 100 k-points, 1,089-point k-mesh for the density of states): 11 s on 16 vCPUs (Intel Xeon)."]}}